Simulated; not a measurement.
{"formula": "Pd2Ge", "space_group": "P-62m", "property": "relaxed structure and ground state", "method": {"name": "r²SCAN0", "program": "dft", "in_general": "The crystal is relaxed with density functional theory in a plane-wave PAW code, using r²SCAN0, a hybrid of r²SCAN with a quarter of exact exchange, with spin. DFT starts from a learned potential's guess (PET-MAD or PET-OMat) where that lies near the starting structure, and from the starting structure too where the guess goes far. A few collinear magnetic orders are tried wherever a moment survives, and the relaxation keeps the starting symmetry unless such an order lowers it. All this is at 0 K, for perfectly ordered crystals, without zero-point energy, spin–orbit coupling, a Hubbard U or long-range dispersion forces. Here r²SCAN relaxes each crystal first and searches its magnetic orders. r²SCAN0 then relaxes it again on a coarser k-mesh, and its energy is corrected to the usual mesh by the change that r²SCAN shows between the two. In HSE06, where we tested it, that leaves an error of about 2 meV per atom in an insulator, and up to 20 in a metal. Where both functionals give a crystal no moments and a gap of over 0.15 eV, and r²SCAN shows that the coarser mesh displaces its structure, that is corrected in the same way."}, "notes": ["r²SCAN0 began from r²SCAN's result, and ran on a coarser k-mesh. Its energy is corrected to the usual mesh by the change that r²SCAN shows between the two, which in a metal leaves it uncertain by 5 to 20 meV per atom."], "structure": {"cell": {"a": 6.638, "c": 3.47}, "sites": [["Pd", "3f", 0.3909, 0, 0], ["Pd", "3g", 0.7301, 0, 0.5], ["Ge", "1a", 0, 0, 0], ["Ge", "2d", "1/3", "2/3", 0.5]], "relaxed_in": "r²SCAN0", "starting_structure": "a calculated one from the Materials Project", "before_relaxation": {"space_group": "P-62m", "cell": {"a": 6.693, "c": 3.498}, "sites": [["Pd", "3f", 0.3936, 0, 0], ["Pd", "3g", 0.7334, 0, 0.5], ["Ge", "1a", 0, 0, 0], ["Ge", "2d", "1/3", "2/3", 0.5]]}}, "values": {"volume_Å3_per_atom": 14.71, "density_g_per_cm3": 10.74, "formation_energy_eV_per_atom": -0.69, "band_gap_eV": 0.0, "magnetic_order": "none"}, "notes_on_the_results": {"notes": ["Relaxed Pd₂Ge: space group P-62m, 9 atoms in the primitive cell, 14.71 Å³ per atom, 10.74 g/cm³", "Neighbours: Pd1 has 5 Ge (1 at 2.60 and 4 at 2.68 Å) and 6 Pd (2 at 2.84 and 4 at 2.88 Å). Pd2 has 4 Ge (2 at 2.45 and 2 at 2.49 Å) and 6 Pd (2 at 2.84 and 4 at 2.88 Å). Ge1 has 9 Pd (6 at 2.49 and 3 at 2.60 Å) [tricapped trigonal prism]. Ge2 has 9 Pd (3 at 2.45 and 6 at 2.68 Å). The shortest Ge–Ge distance is 3.47 Å.", "Formation energy: −0.690 eV per atom, from fcc Pd (space group Fm-3m, ferromagnetic in the lowest state that our search found in r²SCAN0, unlike the real metal) and Ge (space group Fd-3m).", "Magnetism: no moments. No lower state with moments came from a search in r²SCAN, or from a start with high spins in r²SCAN0.", "r²SCAN had relaxed the crystal to 15.05 Å³ per atom.", "Band gap (r²SCAN0): none, so it is a metal."]}, "run_times": {"this_calculation": ["r²SCAN single point, 7 runs (9 atoms): from 7 s (112 k-points) to 34 s (112 k-points, spin-polarised) on 4 vCPUs, summing to 2.3 min.", "r²SCAN relaxation (9 atoms, 396 k-points, 4 steps): 9 s on 16 vCPUs (Intel Xeon).", "r²SCAN relaxation (9 atoms, 896 k-points, 4 steps): 39 s on 4 vCPUs (Intel Xeon 6975P-C).", "r²SCAN0 single point, 3 runs (9 atoms, 112 k-points): from 2.3 min to 4.5 min (both of those: spin-polarised) on 16 vCPUs (Intel Xeon), summing to 9.2 min.", "r²SCAN0 relaxation (9 atoms, 112 k-points, 6 steps): 4.0 min on 16 vCPUs (Intel Xeon).", "Together these used 3.8 vCPU-hours."]}}